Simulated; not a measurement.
{"formula": "BaCa2MgAg4", "space_group": "R-3m", "property": "Bader charges", "method": {"name": "r²SCAN, with Bader's analysis of the density", "program": "our DFT code", "known_error": "In our tests on over 100 crystals, our DFT code's and VASP's mean charges of an element differed by 0.01 e in the median, and by about 0.3 e at most, in perchlorates, where our DFT code's match a calculation with all the electrons."}, "notes": ["Sites are numbered by element in the order of the structure's list, and are given only where an element's atoms differ by 0.05 e or more.", "A Bader charge is not an oxidation state: in a salt it's usually smaller, and in an alloy it also counts how the atoms share the space.", "Our own script averages the atoms' charges, and gives any maximum of the density on a bond between two like atoms of a non-metal or metalloid to those atoms.", "Electrons between the atoms, as in an electride, count as an atom's unless the density has a maximum there."], "values": {"mean_charges_e": {"Ba": 1.21, "Ca": 1.34, "Mg": 1.32, "Ag": -1.3}, "charges_of_unlike_sites_e": {"Ag1": -1.23, "Ag2": -1.37}, "mean_basin_volumes_Å3": {"Ba": 32.5, "Ca": 15.3, "Mg": 9.3, "Ag": 36.5}}, "structure": {"cell": {"a": 5.115, "c": 28.934}, "sites": [["Ba", "3a", 0, 0, 0], ["Ca", "6c", 0, 0, 0.2315], ["Mg", "3b", 0, 0, 0.5], ["Ag", "6c", 0, 0, 0.1257], ["Ag", "6c", 0, 0, 0.4052]], "relaxed_in": "r²SCAN", "starting_structure": "a calculated one from the Alexandria database"}, "ground_state": {"method": "r²SCAN", "program": "our DFT code", "energy_above_hull_meV_per_atom": 79, "magnetic_order": "none"}, "run_times": {"this_property": ["Our DFT code, r²SCAN single point with Bader charges (8 atoms, 400 k-points): 24 s on 4 vCPUs (AMD EPYC)."]}}